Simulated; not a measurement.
{"formula": "CuInS2", "space_group": "I-42d", "property": "the elastic constants, and the bulk, shear and Young's moduli, in a hybrid", "method": {"name": "small strains in a hybrid, starting from the crystal as relaxed in r²SCAN0", "program": "dft", "run_in": "r²SCAN0", "as_run": ["The DFT code strained the relaxed crystal in r²SCAN0. Its stresses are corrected for a coarse k-mesh by runs of r²SCAN."], "in_general": "The crystal is strained slightly along each independent direction, in the hybrid that relaxed it and its own magnetic order. Each cell's atoms are relaxed on a coarse k-mesh, and r²SCAN's change of stress on a fine one corrects for that, except in a magnetic or correlated insulator, or where a strain nearly closes r²SCAN's gap. The moduli are Hill's means at 0 K. The DFT code relaxes the crystal and each strained cell's atoms, and gives the stresses. Our own scripts combine them and fit the constants."}, "notes": ["The DFT code strained the relaxed crystal in r²SCAN0. Its stresses are corrected for a coarse k-mesh by runs of r²SCAN."], "structure": {"cell": {"a": 5.516, "c": 11.145}, "sites": [["Cu", "4a", 0, 0, 0], ["In", "4b", 0, 0, 0.5], ["S", "8d", 0.2294, 0.25, 0.125]], "relaxed_in": "r²SCAN0", "starting_structure": "a measured one from the Crystallography Open Database"}, "values": {"bulk_modulus_in_GPa": 73, "shear_modulus_in_GPa": 28, "Young's_modulus_in_GPa": 74}, "notes_on_the_results": {"notes": ["Elastic constants in GPa (atoms relaxed under strains of about 1%, x along a and y in the plane of a and b): C₁₁ = 93.0, C₁₂ = 61.4, C₁₃ = 63.0, C₃₃ = 97.9, C₄₄ = 40.7, C₆₆ = 38.5.", "A polycrystal, by Hill's mean: bulk modulus 73.1 GPa, shear modulus 27.8 GPa, Young's modulus 73.9 GPa, Poisson's ratio 0.33.", "Held at the hybrid's lattice and not its own, and with its atoms relaxed, r²SCAN gives a bulk modulus of 73.8 GPa and a shear modulus of 27.2 GPa."]}, "run_times": {"this_calculation": ["r²SCAN relaxation in a fixed cell for the elastic constants, 5 runs (8 atoms, 12×12×12 k-mesh): from 53 s to 2.2 min (both of those: 5 steps) on 16 vCPUs, summing to 7.3 min.", "r²SCAN0 relaxation in a fixed cell for the elastic constants, 4 runs (8 atoms, 75 k-points): from 3.0 min to 4.7 min (both of those: 4 steps) on 16 vCPUs, summing to 15 min.", "r²SCAN single point for the elastic constants, 4 runs (8 atoms, 75 k-points): 6 to 8 s each on 4 vCPUs (Intel Xeon), summing to 28 s.", "r²SCAN single point for the elastic constants, 4 runs (8 atoms, 12×12×12 k-mesh): 17 to 46 s each on 16 vCPUs, summing to 2.0 min.", "Together these used 6.5 vCPU-hours."]}}